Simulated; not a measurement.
{"material": "amorphous Ta₀.₈Si₀.₂O₂.₄ on GaN", "family": "amorphous insulators on GaN and silicon carbide", "design": {"channel": "GaN", "host": "Ta", "guest": "Si", "share": 0.2, "nitrogen": 0}, "what": "one periodic stack of amorphous Ta₀.₈Si₀.₂O₂.₄ and GaN(0001), with two interfaces", "formula": "Ga120Ta24H18N120O81Si6", "method": "Quenched from the melt with the learned potential PET-MAD, and partly relaxed in r²SCAN with the channel's inner planes held. The barriers use this stack's line-up, HSE06 edges for the channel, and dielectric-dependent PBE0 edges for the vibrating glass. The channel is two mirrored halves, whose backs are capped with hydrogen and face each other across a gap.", "check_against_measurements": {"summary": "Barriers for holes were compared with 18 photoemission values from three groups, mostly of simple oxides on GaN. A change of insulator within one group's values was 0.63 eV off, against 1.03 eV for predicting no change, but among the metal oxides alone it was hardly better than predicting no change. Barriers for electrons failed the same check (1.6 eV off, no better than no change), and oxynitrides, the interface's own dipole and the other properties are unchecked.", "properties": {"barrier for holes": {"bar": "missed, with an error in a change of 0.63 eV, where 0.5 was allowed and predicting no change gives 1.03", "least_change_taken_as_resolved": "0.65 eV"}}, "failed": {"barrier for electrons": "an error in a change of 1.63 eV, against a bar of 0.50 and 1.60 for predicting no change"}}, "known_limit": "Against 12 measured cases on GaN and SiC, ten of this method's conduction edges were within about 0.8 eV, as often high as low. MgO's was about 3 eV too low, and that of an oxide of Al and Ti 1.5 eV too high. So a change in the barrier for electrons between insulators was no better than predicting none.", "caveats": ["By our own rule, a cell is partly crystallised if its cations' strongest Bragg peak is over half a perfect crystal's. Glassy ones have 0.15 to 0.4 of it, and some lie between.", "The hybrid's gaps of these glasses can miss those of real films by about 2 eV either way. Silica's is 9.9 eV against a measured 8.9 (Afanas'ev and Stesmans, 2000), and MgO's barriers on GaN are 2.3 eV for holes and 0.1 for electrons, against a measured 1.2 and 2.8 (Supardan and colleagues, 2019)."], "against_photoemission": "This very pair wasn't compared. In the check's Ta₂O₅ on GaN, the insulator's conduction edge over the channel's valence edge is 0.78 eV above one group's measured value, and the barrier for holes is 0.44 eV above one group's measured value. This design may miss by another amount.", "quench_ps": 13.8, "partly_crystallised": false, "strongest_bragg_peak_of_the_cations": 0.308, "barriers_ev": {"electrons": 0.981, "holes": 1.918}, "r2scan_gap_at_one_k_point_ev": 2.386, "largest_force_left_ev_angstrom": 0.072, "structure_from_learned_potential": {"lattice_angstrom": [[9.567, 5.524, 0.0], [-9.567, 5.524, 0.0], [0.0, 0.0, 47.635]], "sites_fractional": [["Ga", 0.9874, 0.4937, 0.5901], ["Ga", 0.165, 0.8372, 0.5889], ["Ga", 0.9921, 0.9972, 0.5894], ["Ga", 0.1552, 0.3243, 0.5926], ["Ga", 0.3245, 0.6623, 0.5874], ["Ga", 0.3326, 0.1695, 0.5903], ["Ga", 0.4964, 0.5017, 0.5881], ["Ga", 0.6602, 0.833, 0.5875], ["Ga", 0.4953, 0.9993, 0.5863], ["Ga", 0.6595, 0.3359, 0.5879], ["Ga", 0.829, 0.6675, 0.5884], ["Ga", 0.8243, 0.1646, 0.587], ["N", 0.1554, 0.663, 0.5767], ["N", 0.3301, 0.0034, 0.575], ["N", 0.1619, 0.1637, 0.5771], ["N", 0.3223, 0.4923, 0.5768], ["N", 0.4916, 0.8292, 0.5736], ["N", 0.4951, 0.3343, 0.5741], ["N", 0.6641, 0.6682, 0.5751], ["N", 0.8271, 0.9996, 0.5747], ["N", 0.6617, 0.17, 0.5748], ["N", 0.8273, 0.5005, 0.5752], ["N", 0.9962, 0.834, 0.5757], ["N", 0.9953, 0.3319, 0.5761], ["Ga", 0.1646, 0.6662, 0.5351], ["Ga", 0.3327, 0.0011, 0.5344], ["Ga", 0.1666, 0.1668, 0.5356], ["Ga", 0.3313, 0.4979, 0.5352], ["Ga", 0.4992, 0.8327, 0.5337], ["Ga", 0.4992, 0.333, 0.5342], ["Ga", 0.6665, 0.6667, 0.5344], ["Ga", 0.8328, 0.9998, 0.5342], ["Ga", 0.6662, 0.1675, 0.534], ["Ga", 0.8328, 0.5001, 0.5345], ["Ga", 0.9996, 0.8338, 0.5348], ["Ga", 0.0006, 0.3337, 0.535], ["N", 0.0, 0.5, 0.5211], ["N", 0.1667, 0.8333, 0.5211], ["N", 0.0, 0.0, 0.5211], ["N", 0.1667, 0.3333, 0.5211], ["N", 0.3333, 0.6667, 0.5211], ["N", 0.3333, 0.1667, 0.5211], ["N", 0.5, 0.5, 0.5211], ["N", 0.6667, 0.8333, 0.5211], ["N", 0.5, 0.0, 0.5211], ["N", 0.6667, 0.3333, 0.5211], ["N", 0.8333, 0.6667, 0.5211], ["N", 0.8333, 0.1667, 0.5211], ["Ga", 0.0, 0.5, 0.48], ["Ga", 0.1667, 0.8333, 0.48], ["Ga", 0.0, 0.0, 0.48], ["Ga", 0.1667, 0.3333, 0.48], ["Ga", 0.3333, 0.6667, 0.48], ["Ga", 0.3333, 0.1667, 0.48], ["Ga", 0.5, 0.5, 0.48], ["Ga", 0.6667, 0.8333, 0.48], ["Ga", 0.5, 0.0, 0.48], ["Ga", 0.6667, 0.3333, 0.48], ["Ga", 0.8333, 0.6667, 0.48], ["Ga", 0.8333, 0.1667, 0.48], ["N", 0.1667, 0.6667, 0.4665], ["N", 0.3333, 1.0, 0.4665], ["N", 0.1667, 0.1667, 0.4665], ["N", 0.3333, 0.5, 0.4665], ["N", 0.5, 0.8333, 0.4665], ["N", 0.5, 0.3333, 0.4665], ["N", 0.6667, 0.6667, 0.4665], ["N", 0.8333, 1.0, 0.4665], ["N", 0.6667, 0.1667, 0.4665], ["N", 0.8333, 0.5, 0.4665], ["N", 0.0, 0.8333, 0.4665], ["N", 1.0, 0.3333, 0.4665], ["Ga", 0.1667, 0.6667, 0.4254], ["Ga", 0.3333, 1.0, 0.4254], ["Ga", 0.1667, 0.1667, 0.4254], ["Ga", 0.3333, 0.5, 0.4254], ["Ga", 0.5, 0.8333, 0.4254], ["Ga", 0.5, 0.3333, 0.4254], ["Ga", 0.6667, 0.6667, 0.4254], ["Ga", 0.8333, 1.0, 0.4254], ["Ga", 0.6667, 0.1667, 0.4254], ["Ga", 0.8333, 0.5, 0.4254], ["Ga", 0.0, 0.8333, 0.4254], ["Ga", 1.0, 0.3333, 0.4254], ["N", 0.0, 0.5, 0.412], ["N", 0.1667, 0.8333, 0.412], ["N", 0.0, 0.0, 0.412], ["N", 0.1667, 0.3333, 0.412], ["N", 0.3333, 0.6667, 0.412], ["N", 0.3333, 0.1667, 0.412], ["N", 0.5, 0.5, 0.412], ["N", 0.6667, 0.8333, 0.412], ["N", 0.5, 0.0, 0.412], ["N", 0.6667, 0.3333, 0.412], ["N", 0.8333, 0.6667, 0.412], ["N", 0.8333, 0.1667, 0.412], ["Ga", 0.0, 0.5, 0.3709], ["Ga", 0.1667, 0.8333, 0.3709], ["Ga", 0.0, 0.0, 0.3709], ["Ga", 0.1667, 0.3333, 0.3709], ["Ga", 0.3333, 0.6667, 0.3709], ["Ga", 0.3333, 0.1667, 0.3709], ["Ga", 0.5, 0.5, 0.3709], ["Ga", 0.6667, 0.8333, 0.3709], ["Ga", 0.5, 0.0, 0.3709], ["Ga", 0.6667, 0.3333, 0.3709], ["Ga", 0.8333, 0.6667, 0.3709], ["Ga", 0.8333, 0.1667, 0.3709], ["N", 0.1667, 0.6667, 0.3575], ["N", 0.3333, 1.0, 0.3575], ["N", 0.1667, 0.1667, 0.3575], ["N", 0.3333, 0.5, 0.3575], ["N", 0.5, 0.8333, 0.3575], ["N", 0.5, 0.3333, 0.3575], ["N", 0.6667, 0.6667, 0.3575], ["N", 0.8333, 1.0, 0.3575], ["N", 0.6667, 0.1667, 0.3575], ["N", 0.8333, 0.5, 0.3575], ["N", 0.0, 0.8333, 0.3575], ["N", 1.0, 0.3333, 0.3575], ["H", 0.3333, 1.0, 0.3361], ["H", 0.1667, 0.1667, 0.3361], ["H", 0.3333, 0.5, 0.3361], ["H", 0.5, 0.8333, 0.3361], ["H", 0.6667, 0.6667, 0.3361], ["H", 0.6667, 0.1667, 0.3361], ["H", 0.8333, 0.5, 0.3361], ["H", 0.0, 0.8333, 0.3361], ["H", 1.0, 0.3333, 0.3361], ["Ga", 0.9951, 0.495, 0.0015], ["Ga", 0.1671, 0.8398, 0.998], ["Ga", 0.9998, 0.0055, 0.0028], ["Ga", 0.1682, 0.3356, 0.0014], ["Ga", 0.3294, 0.6678, 0.0005], ["Ga", 0.3321, 0.1706, 0.001], ["Ga", 0.5009, 0.5059, 0.999], ["Ga", 0.6693, 0.8382, 0.0011], ["Ga", 0.4998, 0.9978, 0.9982], ["Ga", 0.6663, 0.338, 0.9998], ["Ga", 0.8359, 0.6726, 0.9989], ["Ga", 0.8352, 0.1654, 0.9997], ["N", 0.1602, 0.6688, 0.0125], ["N", 0.3354, 0.0026, 0.0126], ["N", 0.1678, 0.1711, 0.0152], ["N", 0.3346, 0.5039, 0.0134], ["N", 0.499, 0.833, 0.0136], ["N", 0.4998, 0.3383, 0.0127], ["N", 0.6684, 0.6694, 0.013], ["N", 0.8334, 0.0027, 0.0155], ["N", 0.6665, 0.168, 0.0116], ["N", 0.8328, 0.5046, 0.0136], ["N", 0.0021, 0.8371, 0.0134], ["N", 0.9996, 0.3321, 0.0147], ["Ga", 0.1656, 0.6673, 0.054], ["Ga", 0.3337, 0.9998, 0.0538], ["Ga", 0.1669, 0.1675, 0.0553], ["Ga", 0.334, 0.5007, 0.0544], ["Ga", 0.5002, 0.8336, 0.0543], ["Ga", 0.5002, 0.3344, 0.0541], ["Ga", 0.6673, 0.667, 0.054], ["Ga", 0.8333, 0.0006, 0.0554], ["Ga", 0.6667, 0.1665, 0.0535], ["Ga", 0.8333, 0.501, 0.0543], ["Ga", 0.0005, 0.8331, 0.0543], ["Ga", 0.9998, 0.3325, 0.055], ["N", 0.0, 0.5, 0.068], ["N", 0.1667, 0.8333, 0.068], ["N", 0.0, 0.0, 0.068], ["N", 0.1667, 0.3333, 0.068], ["N", 0.3333, 0.6667, 0.068], ["N", 0.3333, 0.1667, 0.068], ["N", 0.5, 0.5, 0.068], ["N", 0.6667, 0.8333, 0.068], ["N", 0.5, 0.0, 0.068], ["N", 0.6667, 0.3333, 0.068], ["N", 0.8333, 0.6667, 0.068], ["N", 0.8333, 0.1667, 0.068], ["Ga", 0.0, 0.5, 0.109], ["Ga", 0.1667, 0.8333, 0.109], ["Ga", 0.0, 0.0, 0.109], ["Ga", 0.1667, 0.3333, 0.109], ["Ga", 0.3333, 0.6667, 0.109], ["Ga", 0.3333, 0.1667, 0.109], ["Ga", 0.5, 0.5, 0.109], ["Ga", 0.6667, 0.8333, 0.109], ["Ga", 0.5, 0.0, 0.109], ["Ga", 0.6667, 0.3333, 0.109], ["Ga", 0.8333, 0.6667, 0.109], ["Ga", 0.8333, 0.1667, 0.109], ["N", 0.1667, 0.6667, 0.1225], ["N", 0.3333, 1.0, 0.1225], ["N", 0.1667, 0.1667, 0.1225], ["N", 0.3333, 0.5, 0.1225], ["N", 0.5, 0.8333, 0.1225], ["N", 0.5, 0.3333, 0.1225], ["N", 0.6667, 0.6667, 0.1225], ["N", 0.8333, 1.0, 0.1225], ["N", 0.6667, 0.1667, 0.1225], ["N", 0.8333, 0.5, 0.1225], ["N", 0.0, 0.8333, 0.1225], ["N", 1.0, 0.3333, 0.1225], ["Ga", 0.1667, 0.6667, 0.1636], ["Ga", 0.3333, 1.0, 0.1636], ["Ga", 0.1667, 0.1667, 0.1636], ["Ga", 0.3333, 0.5, 0.1636], ["Ga", 0.5, 0.8333, 0.1636], ["Ga", 0.5, 0.3333, 0.1636], ["Ga", 0.6667, 0.6667, 0.1636], ["Ga", 0.8333, 1.0, 0.1636], ["Ga", 0.6667, 0.1667, 0.1636], ["Ga", 0.8333, 0.5, 0.1636], ["Ga", 0.0, 0.8333, 0.1636], ["Ga", 1.0, 0.3333, 0.1636], ["N", 0.0, 0.5, 0.177], ["N", 0.1667, 0.8333, 0.177], ["N", 0.0, 0.0, 0.177], ["N", 0.1667, 0.3333, 0.177], ["N", 0.3333, 0.6667, 0.177], ["N", 0.3333, 0.1667, 0.177], ["N", 0.5, 0.5, 0.177], ["N", 0.6667, 0.8333, 0.177], ["N", 0.5, 0.0, 0.177], ["N", 0.6667, 0.3333, 0.177], ["N", 0.8333, 0.6667, 0.177], ["N", 0.8333, 0.1667, 0.177], ["Ga", 0.0, 0.5, 0.2181], ["Ga", 0.1667, 0.8333, 0.2181], ["Ga", 0.0, 0.0, 0.2181], ["Ga", 0.1667, 0.3333, 0.2181], ["Ga", 0.3333, 0.6667, 0.2181], ["Ga", 0.3333, 0.1667, 0.2181], ["Ga", 0.5, 0.5, 0.2181], ["Ga", 0.6667, 0.8333, 0.2181], ["Ga", 0.5, 0.0, 0.2181], ["Ga", 0.6667, 0.3333, 0.2181], ["Ga", 0.8333, 0.6667, 0.2181], ["Ga", 0.8333, 0.1667, 0.2181], ["N", 0.1667, 0.6667, 0.2315], ["N", 0.3333, 1.0, 0.2315], ["N", 0.1667, 0.1667, 0.2315], ["N", 0.3333, 0.5, 0.2315], ["N", 0.5, 0.8333, 0.2315], ["N", 0.5, 0.3333, 0.2315], ["N", 0.6667, 0.6667, 0.2315], ["N", 0.8333, 1.0, 0.2315], ["N", 0.6667, 0.1667, 0.2315], ["N", 0.8333, 0.5, 0.2315], ["N", 0.0, 0.8333, 0.2315], ["N", 1.0, 0.3333, 0.2315], ["H", 0.3333, 1.0, 0.2529], ["H", 0.1667, 0.1667, 0.2529], ["H", 0.3333, 0.5, 0.2529], ["H", 0.5, 0.8333, 0.2529], ["H", 0.6667, 0.6667, 0.2529], ["H", 0.6667, 0.1667, 0.2529], ["H", 0.8333, 0.5, 0.2529], ["H", 0.0, 0.8333, 0.2529], ["H", 1.0, 0.3333, 0.2529], ["O", 0.2602, 0.0252, 0.6753], ["O", 0.4024, 0.1342, 0.8553], ["O", 0.5005, 0.9836, 0.6242], ["Ta", 0.5135, 0.422, 0.7125], ["O", 0.5945, 0.6146, 0.7091], ["Ta", 0.7961, 0.3191, 0.6536], ["O", 0.9051, 0.2681, 0.8054], ["O", 0.8357, 0.9935, 0.6792], ["O", 0.9014, 0.5441, 0.9256], ["O", 0.9723, 0.9123, 0.9201], ["O", 0.5747, 0.1611, 0.7597], ["O", 0.3421, 0.382, 0.7302], ["Ta", 0.7005, 0.8238, 0.6971], ["O", 0.614, 0.4186, 0.7447], ["O", 0.3545, 0.8729, 0.6687], ["O", 0.5068, 0.5407, 0.9606], ["Ta", 0.6396, 0.1282, 0.8998], ["Ta", 0.4436, 0.0777, 0.6908], ["O", 0.6761, 0.5444, 0.9124], ["O", 0.8017, 0.1548, 0.6268], ["O", 0.8559, 0.6948, 0.9606], ["O", 0.5219, 0.8951, 0.7794], ["O", 0.2965, 0.1718, 0.9634], ["O", 0.067, 0.2115, 0.7485], ["O", 0.7974, 0.1461, 0.7522], ["O", 0.0779, 0.7471, 0.6722], ["O", 0.164, 0.3554, 0.9629], ["O", 0.9714, 0.2836, 0.8583], ["Ta", 0.7032, 0.5418, 0.8358], ["O", 0.7971, 0.2808, 0.9225], ["O", 0.544, 0.7955, 0.6785], ["O", 0.8271, 0.7523, 0.6851], ["O", 0.611, 0.1745, 0.6712], ["O", 0.8266, 0.7263, 0.8094], ["Ta", 0.0901, 0.2222, 0.8417], ["O", 0.518, 0.4958, 0.6257], ["O", 0.1758, 0.8844, 0.9586], ["O", 0.7351, 0.0272, 0.9099], ["O", 0.1816, 0.8772, 0.6261], ["O", 0.1828, 0.4305, 0.8299], ["Si", 0.5033, 0.3555, 0.6389], ["O", 0.2697, 0.4863, 0.7775], ["O", 0.265, 0.1105, 0.9077], ["O", 0.4415, 0.2076, 0.7139], ["O", 0.2362, 0.2457, 0.8618], ["O", 0.3291, 0.6727, 0.6262], ["Ta", 0.8362, 0.977, 0.9357], ["O", 0.9426, 0.4196, 0.9648], ["Ta", 0.1622, 0.0292, 0.9415], ["O", 0.8437, 0.9754, 0.7916], ["Ta", 0.5502, 0.3006, 0.7784], ["O", 0.223, 0.7589, 0.9124], ["O", 0.5523, 0.2471, 0.9028], ["O", 0.6758, 0.8944, 0.7308], ["O", 0.0961, 0.2748, 0.6303], ["O", 0.3049, 0.6853, 0.9631], ["O", 0.0862, 0.5506, 0.8027], ["Si", 0.2317, 0.5479, 0.8055], ["O", 0.6786, 0.3692, 0.9616], ["O", 0.9596, 0.0226, 0.843], ["O", 0.9088, 0.2701, 0.6731], ["O", 0.6278, 0.8541, 0.8259], ["Ta", 0.0636, 0.6122, 0.8981], ["O", 0.6178, 0.4694, 0.8005], ["O", 0.4891, 0.967, 0.9601], ["O", 0.557, 0.4175, 0.8572], ["O", 0.9482, 0.9955, 0.6269], ["O", 0.9669, 0.7109, 0.889], ["Ta", 0.8525, 0.7042, 0.9213], ["O", 0.9256, 0.4441, 0.6271], ["Ta", 0.9354, 0.1311, 0.6481], ["O", 0.3594, 0.2412, 0.7765], ["O", 0.3676, 0.2151, 0.6278], ["Ta", 0.4781, 0.8251, 0.6426], ["Si", 0.5181, 0.115, 0.839], ["O", 0.4077, 0.4201, 0.904], ["Ta", 0.3908, 0.8168, 0.9346], ["O", 0.4808, 0.975, 0.7183], ["Si", 0.4928, 0.8507, 0.8126], ["Ta", 0.0173, 0.306, 0.939], ["Ta", 0.9773, 0.4291, 0.8338], ["Ta", 0.8011, 0.8547, 0.8286], ["O", 0.5123, 0.3814, 0.673], ["O", 0.8629, 0.1515, 0.9612], ["O", 0.7212, 0.7768, 0.9184], ["Ta", 0.2425, 0.3146, 0.7644], ["O", 0.1183, 0.2124, 0.7997], ["O", 0.8494, 0.6708, 0.6272], ["O", 0.6423, 0.3409, 0.6278], ["O", 0.5744, 0.2182, 0.8122], ["O", 0.4531, 0.9548, 0.8281], ["O", 0.0841, 0.5723, 0.8608], ["Si", 0.8138, 0.4019, 0.9443], ["Ta", 0.6045, 0.0107, 0.7485], ["O", 0.464, 0.7138, 0.9176], ["O", 0.4709, 0.9721, 0.9053], ["Ta", 0.888, 0.657, 0.6637], ["O", 0.0788, 0.4584, 0.9131], ["O", 0.6492, 0.1459, 0.8602], ["Ta", 0.406, 0.259, 0.8851], ["O", 0.0084, 0.0238, 0.9644], ["O", 0.3634, 0.6938, 0.8135], ["O", 0.8295, 0.469, 0.8375], ["O", 0.7227, 0.7062, 0.8559], ["Si", 0.2164, 0.8808, 0.6583], ["O", 0.009, 0.1608, 0.9187], ["Ta", 0.9256, 0.1534, 0.7792], ["O", 0.8081, 0.4712, 0.6764], ["O", 0.7067, 0.8792, 0.9641], ["O", 0.6303, 0.8252, 0.6252], ["Ta", 0.5329, 0.5846, 0.9234]]}, "structure_after_r2scan": {"lattice_angstrom": [[9.567, 5.524, 0.0], [-9.567, 5.524, 0.0], [0.0, 0.0, 47.635]], "sites_fractional": [["Ga", 0.991, 0.4939, 0.5907], ["Ga", 0.1688, 0.8363, 0.5895], ["Ga", 0.9959, 0.9974, 0.5888], ["Ga", 0.1601, 0.3251, 0.5922], ["Ga", 0.3287, 0.6615, 0.5876], ["Ga", 0.3356, 0.1682, 0.5899], ["Ga", 0.5003, 0.4997, 0.5885], ["Ga", 0.6647, 0.8316, 0.5872], ["Ga", 0.4985, 0.9974, 0.5871], ["Ga", 0.6628, 0.3337, 0.5877], ["Ga", 0.8329, 0.6664, 0.5886], ["Ga", 0.828, 0.1635, 0.5869], ["N", 0.1595, 0.6624, 0.5771], ["N", 0.3336, 0.0017, 0.5753], ["N", 0.1657, 0.1641, 0.5767], ["N", 0.3272, 0.4921, 0.5769], ["N", 0.4954, 0.8283, 0.5738], ["N", 0.4987, 0.3329, 0.5741], ["N", 0.6674, 0.6661, 0.5751], ["N", 0.8304, 0.9991, 0.5745], ["N", 0.6645, 0.1677, 0.575], ["N", 0.8306, 0.499, 0.5754], ["N", 0.0005, 0.8335, 0.5759], ["N", 0.9986, 0.332, 0.5764], ["Ga", 0.1651, 0.666, 0.5352], ["Ga", 0.3333, 0.0009, 0.5346], ["Ga", 0.1671, 0.167, 0.5354], ["Ga", 0.3321, 0.4979, 0.5352], ["Ga", 0.4995, 0.8327, 0.5337], ["Ga", 0.4997, 0.333, 0.5341], ["Ga", 0.6669, 0.6663, 0.5344], ["Ga", 0.8331, 0.9998, 0.534], ["Ga", 0.6663, 0.1671, 0.5341], ["Ga", 0.8332, 0.5, 0.5345], ["Ga", 0.0003, 0.8336, 0.5348], ["Ga", 0.001, 0.334, 0.5351], ["N", 0.0, 0.5, 0.5211], ["N", 0.1667, 0.8333, 0.5211], ["N", 0.0, 0.0, 0.5211], ["N", 0.1667, 0.3333, 0.5211], ["N", 0.3333, 0.6667, 0.5211], ["N", 0.3333, 0.1667, 0.5211], ["N", 0.5, 0.5, 0.5211], ["N", 0.6667, 0.8333, 0.5211], ["N", 0.5, 0.0, 0.5211], ["N", 0.6667, 0.3333, 0.5211], ["N", 0.8333, 0.6667, 0.5211], ["N", 0.8333, 0.1667, 0.5211], ["Ga", 0.0, 0.5, 0.48], ["Ga", 0.1667, 0.8333, 0.48], ["Ga", 0.0, 0.0, 0.48], ["Ga", 0.1667, 0.3333, 0.48], ["Ga", 0.3333, 0.6667, 0.48], ["Ga", 0.3333, 0.1667, 0.48], ["Ga", 0.5, 0.5, 0.48], ["Ga", 0.6667, 0.8333, 0.48], ["Ga", 0.5, 0.0, 0.48], ["Ga", 0.6667, 0.3333, 0.48], ["Ga", 0.8333, 0.6667, 0.48], ["Ga", 0.8333, 0.1667, 0.48], ["N", 0.1667, 0.6667, 0.4665], ["N", 0.3333, 1.0, 0.4665], ["N", 0.1667, 0.1667, 0.4665], ["N", 0.3333, 0.5, 0.4665], ["N", 0.5, 0.8333, 0.4665], ["N", 0.5, 0.3333, 0.4665], ["N", 0.6667, 0.6667, 0.4665], ["N", 0.8333, 1.0, 0.4665], ["N", 0.6667, 0.1667, 0.4665], ["N", 0.8333, 0.5, 0.4665], ["N", 0.0, 0.8333, 0.4665], ["N", 1.0, 0.3333, 0.4665], ["Ga", 0.1667, 0.6667, 0.4254], ["Ga", 0.3333, 1.0, 0.4254], ["Ga", 0.1667, 0.1667, 0.4254], ["Ga", 0.3333, 0.5, 0.4254], ["Ga", 0.5, 0.8333, 0.4254], ["Ga", 0.5, 0.3333, 0.4254], ["Ga", 0.6667, 0.6667, 0.4254], ["Ga", 0.8333, 1.0, 0.4254], ["Ga", 0.6667, 0.1667, 0.4254], ["Ga", 0.8333, 0.5, 0.4254], ["Ga", 0.0, 0.8333, 0.4254], ["Ga", 1.0, 0.3333, 0.4254], ["N", 0.0, 0.5, 0.412], ["N", 0.1667, 0.8333, 0.412], ["N", 0.0, 0.0, 0.412], ["N", 0.1667, 0.3333, 0.412], ["N", 0.3333, 0.6667, 0.412], ["N", 0.3333, 0.1667, 0.412], ["N", 0.5, 0.5, 0.412], ["N", 0.6667, 0.8333, 0.412], ["N", 0.5, 0.0, 0.412], ["N", 0.6667, 0.3333, 0.412], ["N", 0.8333, 0.6667, 0.412], ["N", 0.8333, 0.1667, 0.412], ["Ga", 0.0, 0.5, 0.3709], ["Ga", 0.1667, 0.8333, 0.3709], ["Ga", 0.0, 0.0, 0.3709], ["Ga", 0.1667, 0.3333, 0.3709], ["Ga", 0.3333, 0.6667, 0.3709], ["Ga", 0.3333, 0.1667, 0.3709], ["Ga", 0.5, 0.5, 0.3709], ["Ga", 0.6667, 0.8333, 0.3709], ["Ga", 0.5, 0.0, 0.3709], ["Ga", 0.6667, 0.3333, 0.3709], ["Ga", 0.8333, 0.6667, 0.3709], ["Ga", 0.8333, 0.1667, 0.3709], ["N", 0.1667, 0.6667, 0.3575], ["N", 0.3333, 1.0, 0.3575], ["N", 0.1667, 0.1667, 0.3575], ["N", 0.3333, 0.5, 0.3575], ["N", 0.5, 0.8333, 0.3575], ["N", 0.5, 0.3333, 0.3575], ["N", 0.6667, 0.6667, 0.3575], ["N", 0.8333, 1.0, 0.3575], ["N", 0.6667, 0.1667, 0.3575], ["N", 0.8333, 0.5, 0.3575], ["N", 0.0, 0.8333, 0.3575], ["N", 1.0, 0.3333, 0.3575], ["H", 0.3333, 1.0, 0.3361], ["H", 0.1667, 0.1667, 0.3361], ["H", 0.3333, 0.5, 0.3361], ["H", 0.5, 0.8333, 0.3361], ["H", 0.6667, 0.6667, 0.3361], ["H", 0.6667, 0.1667, 0.3361], ["H", 0.8333, 0.5, 0.3361], ["H", 0.0, 0.8333, 0.3361], ["H", 1.0, 0.3333, 0.3361], ["Ga", 0.9985, 0.4942, 0.0016], ["Ga", 0.1685, 0.8413, 0.9974], ["Ga", 0.0008, 0.0024, 0.0037], ["Ga", 0.1712, 0.3365, 0.0027], ["Ga", 0.333, 0.6675, 0.0009], ["Ga", 0.3334, 0.1704, 0.0006], ["Ga", 0.504, 0.505, 0.9992], ["Ga", 0.6702, 0.8373, 0.0009], ["Ga", 0.5013, 0.9971, 0.998], ["Ga", 0.6698, 0.3369, 0.9992], ["Ga", 0.8393, 0.6712, 0.9991], ["Ga", 0.8398, 0.1655, 0.9996], ["N", 0.1636, 0.6694, 0.012], ["N", 0.3374, 0.0031, 0.0123], ["N", 0.1688, 0.1697, 0.0153], ["N", 0.339, 0.5043, 0.0139], ["N", 0.5015, 0.8336, 0.0138], ["N", 0.503, 0.3369, 0.0124], ["N", 0.6715, 0.6695, 0.0128], ["N", 0.8342, 0.0013, 0.0154], ["N", 0.6697, 0.167, 0.0112], ["N", 0.8353, 0.5028, 0.0135], ["N", 0.0039, 0.835, 0.0139], ["N", 0.0019, 0.3313, 0.0153], ["Ga", 0.1659, 0.6677, 0.0538], ["Ga", 0.3338, 0.9999, 0.0537], ["Ga", 0.1671, 0.1672, 0.0554], ["Ga", 0.3347, 0.501, 0.0547], ["Ga", 0.5005, 0.8339, 0.0544], ["Ga", 0.5006, 0.3341, 0.0539], ["Ga", 0.6677, 0.6672, 0.054], ["Ga", 0.8331, 0.0004, 0.0554], ["Ga", 0.667, 0.1663, 0.0533], ["Ga", 0.8334, 0.5007, 0.0543], ["Ga", 0.0007, 0.8326, 0.0545], ["Ga", 0.9997, 0.3324, 0.0553], ["N", 0.0, 0.5, 0.068], ["N", 0.1667, 0.8333, 0.068], ["N", 0.0, 0.0, 0.068], ["N", 0.1667, 0.3333, 0.068], ["N", 0.3333, 0.6667, 0.068], ["N", 0.3333, 0.1667, 0.068], ["N", 0.5, 0.5, 0.068], ["N", 0.6667, 0.8333, 0.068], ["N", 0.5, 0.0, 0.068], ["N", 0.6667, 0.3333, 0.068], ["N", 0.8333, 0.6667, 0.068], ["N", 0.8333, 0.1667, 0.068], ["Ga", 0.0, 0.5, 0.109], ["Ga", 0.1667, 0.8333, 0.109], ["Ga", 0.0, 0.0, 0.109], ["Ga", 0.1667, 0.3333, 0.109], ["Ga", 0.3333, 0.6667, 0.109], ["Ga", 0.3333, 0.1667, 0.109], ["Ga", 0.5, 0.5, 0.109], ["Ga", 0.6667, 0.8333, 0.109], ["Ga", 0.5, 0.0, 0.109], ["Ga", 0.6667, 0.3333, 0.109], ["Ga", 0.8333, 0.6667, 0.109], ["Ga", 0.8333, 0.1667, 0.109], ["N", 0.1667, 0.6667, 0.1225], ["N", 0.3333, 1.0, 0.1225], ["N", 0.1667, 0.1667, 0.1225], ["N", 0.3333, 0.5, 0.1225], ["N", 0.5, 0.8333, 0.1225], ["N", 0.5, 0.3333, 0.1225], ["N", 0.6667, 0.6667, 0.1225], ["N", 0.8333, 1.0, 0.1225], ["N", 0.6667, 0.1667, 0.1225], ["N", 0.8333, 0.5, 0.1225], ["N", 0.0, 0.8333, 0.1225], ["N", 1.0, 0.3333, 0.1225], ["Ga", 0.1667, 0.6667, 0.1636], ["Ga", 0.3333, 1.0, 0.1636], ["Ga", 0.1667, 0.1667, 0.1636], ["Ga", 0.3333, 0.5, 0.1636], ["Ga", 0.5, 0.8333, 0.1636], ["Ga", 0.5, 0.3333, 0.1636], ["Ga", 0.6667, 0.6667, 0.1636], ["Ga", 0.8333, 1.0, 0.1636], ["Ga", 0.6667, 0.1667, 0.1636], ["Ga", 0.8333, 0.5, 0.1636], ["Ga", 0.0, 0.8333, 0.1636], ["Ga", 1.0, 0.3333, 0.1636], ["N", 0.0, 0.5, 0.177], ["N", 0.1667, 0.8333, 0.177], ["N", 0.0, 0.0, 0.177], ["N", 0.1667, 0.3333, 0.177], ["N", 0.3333, 0.6667, 0.177], ["N", 0.3333, 0.1667, 0.177], ["N", 0.5, 0.5, 0.177], ["N", 0.6667, 0.8333, 0.177], ["N", 0.5, 0.0, 0.177], ["N", 0.6667, 0.3333, 0.177], ["N", 0.8333, 0.6667, 0.177], ["N", 0.8333, 0.1667, 0.177], ["Ga", 0.0, 0.5, 0.2181], ["Ga", 0.1667, 0.8333, 0.2181], ["Ga", 0.0, 0.0, 0.2181], ["Ga", 0.1667, 0.3333, 0.2181], ["Ga", 0.3333, 0.6667, 0.2181], ["Ga", 0.3333, 0.1667, 0.2181], ["Ga", 0.5, 0.5, 0.2181], ["Ga", 0.6667, 0.8333, 0.2181], ["Ga", 0.5, 0.0, 0.2181], ["Ga", 0.6667, 0.3333, 0.2181], ["Ga", 0.8333, 0.6667, 0.2181], ["Ga", 0.8333, 0.1667, 0.2181], ["N", 0.1667, 0.6667, 0.2315], ["N", 0.3333, 1.0, 0.2315], ["N", 0.1667, 0.1667, 0.2315], ["N", 0.3333, 0.5, 0.2315], ["N", 0.5, 0.8333, 0.2315], ["N", 0.5, 0.3333, 0.2315], ["N", 0.6667, 0.6667, 0.2315], ["N", 0.8333, 1.0, 0.2315], ["N", 0.6667, 0.1667, 0.2315], ["N", 0.8333, 0.5, 0.2315], ["N", 0.0, 0.8333, 0.2315], ["N", 1.0, 0.3333, 0.2315], ["H", 0.3333, 1.0, 0.2529], ["H", 0.1667, 0.1667, 0.2529], ["H", 0.3333, 0.5, 0.2529], ["H", 0.5, 0.8333, 0.2529], ["H", 0.6667, 0.6667, 0.2529], ["H", 0.6667, 0.1667, 0.2529], ["H", 0.8333, 0.5, 0.2529], ["H", 0.0, 0.8333, 0.2529], ["H", 1.0, 0.3333, 0.2529], ["O", 0.2753, 0.0139, 0.6766], ["O", 0.4246, 0.1208, 0.8552], ["O", 0.5122, 0.978, 0.6247], ["Ta", 0.5376, 0.4164, 0.7121], ["O", 0.6188, 0.6076, 0.7074], ["Ta", 0.8045, 0.3173, 0.6539], ["O", 0.9385, 0.2555, 0.8063], ["O", 0.8539, 0.9937, 0.6788], ["O", 0.9177, 0.5398, 0.9258], ["O", 0.9772, 0.9033, 0.9189], ["O", 0.6114, 0.1589, 0.759], ["O", 0.369, 0.3797, 0.7299], ["Ta", 0.7235, 0.8199, 0.6959], ["O", 0.6408, 0.414, 0.7439], ["O", 0.3695, 0.8621, 0.6697], ["O", 0.5156, 0.5302, 0.9605], ["Ta", 0.6664, 0.1239, 0.8987], ["Ta", 0.4604, 0.068, 0.6917], ["O", 0.6906, 0.5376, 0.9116], ["O", 0.814, 0.1592, 0.6269], ["O", 0.8636, 0.6865, 0.9607], ["O", 0.5488, 0.8897, 0.7793], ["O", 0.2943, 0.1762, 0.9633], ["O", 0.0961, 0.1945, 0.7487], ["O", 0.8277, 0.1361, 0.7523], ["O", 0.0936, 0.7331, 0.6725], ["O", 0.1724, 0.3626, 0.9645], ["O", 0.999, 0.2767, 0.8591], ["Ta", 0.7279, 0.5294, 0.8359], ["O", 0.8162, 0.277, 0.9226], ["O", 0.5643, 0.792, 0.6784], ["O", 0.8531, 0.7521, 0.6842], ["O", 0.6245, 0.1672, 0.6713], ["O", 0.8528, 0.7148, 0.8097], ["Ta", 0.1134, 0.2117, 0.8411], ["O", 0.5224, 0.4872, 0.626], ["O", 0.175, 0.8909, 0.9587], ["O", 0.7799, 0.0385, 0.9087], ["O", 0.1955, 0.8684, 0.627], ["O", 0.2099, 0.4234, 0.8308], ["Si", 0.5078, 0.3457, 0.6388], ["O", 0.2943, 0.4728, 0.7781], ["O", 0.284, 0.1011, 0.9075], ["O", 0.4632, 0.1989, 0.7151], ["O", 0.2603, 0.2336, 0.8607], ["O", 0.3422, 0.6683, 0.6263], ["Ta", 0.8438, 0.9629, 0.9371], ["O", 0.9532, 0.4146, 0.9654], ["Ta", 0.1657, 0.0367, 0.9402], ["O", 0.8734, 0.963, 0.7913], ["Ta", 0.5794, 0.2939, 0.7774], ["O", 0.241, 0.7585, 0.9135], ["O", 0.5729, 0.2342, 0.9026], ["O", 0.7025, 0.8853, 0.7305], ["O", 0.1091, 0.2813, 0.6304], ["O", 0.3232, 0.6804, 0.9631], ["O", 0.1128, 0.5407, 0.8033], ["Si", 0.258, 0.5371, 0.8056], ["O", 0.6902, 0.363, 0.9608], ["O", 0.9834, 0.0121, 0.8433], ["O", 0.9196, 0.2711, 0.6733], ["O", 0.6546, 0.8441, 0.8253], ["Ta", 0.0831, 0.6085, 0.8987], ["O", 0.6432, 0.459, 0.8004], ["O", 0.4882, 0.9637, 0.9599], ["O", 0.5812, 0.4047, 0.8571], ["O", 0.9585, 0.0013, 0.6263], ["O", 0.9839, 0.7032, 0.8891], ["Ta", 0.8653, 0.696, 0.9214], ["O", 0.9357, 0.4544, 0.6286], ["Ta", 0.9501, 0.1365, 0.648], ["O", 0.3875, 0.2302, 0.776], ["O", 0.3717, 0.2062, 0.6276], ["Ta", 0.4918, 0.8193, 0.6427], ["Si", 0.5408, 0.104, 0.8384], ["O", 0.4238, 0.4039, 0.9035], ["Ta", 0.4086, 0.81, 0.9346], ["O", 0.5065, 0.9687, 0.7186], ["Si", 0.5191, 0.8413, 0.8123], ["Ta", 0.0315, 0.2971, 0.9393], ["Ta", 0.0058, 0.4212, 0.8347], ["Ta", 0.8273, 0.8439, 0.8285], ["O", 0.5152, 0.3641, 0.6728], ["O", 0.8762, 0.1465, 0.9614], ["O", 0.7295, 0.7657, 0.9199], ["Ta", 0.2713, 0.3037, 0.7641], ["O", 0.1482, 0.2029, 0.8], ["O", 0.8599, 0.6705, 0.627], ["O", 0.6478, 0.3325, 0.6277], ["O", 0.5937, 0.2046, 0.8113], ["O", 0.4782, 0.9424, 0.8286], ["O", 0.1067, 0.5653, 0.8617], ["Si", 0.828, 0.3967, 0.9443], ["Ta", 0.6332, 0.0032, 0.7482], ["O", 0.4704, 0.6957, 0.9168], ["O", 0.5072, 0.9597, 0.9045], ["Ta", 0.905, 0.6493, 0.6627], ["O", 0.0928, 0.4517, 0.9136], ["O", 0.6756, 0.1413, 0.8591], ["Ta", 0.4252, 0.2451, 0.8848], ["O", 0.9988, 0.9985, 0.9655], ["O", 0.3903, 0.6839, 0.813], ["O", 0.8538, 0.4566, 0.8379], ["O", 0.7463, 0.695, 0.8558], ["Si", 0.2311, 0.87, 0.6593], ["O", 0.0589, 0.1579, 0.9238], ["Ta", 0.955, 0.1415, 0.7792], ["O", 0.8091, 0.4645, 0.6772], ["O", 0.6983, 0.8733, 0.9632], ["O", 0.6448, 0.8222, 0.6252], ["Ta", 0.5424, 0.5712, 0.9232]]}, "definitions": "The barrier for holes is the channel's valence edge less the insulator's, and that for electrons is the insulator's conduction edge less the channel's. By our own rule, the glass's valence edge passes over one filled level for every 20 anions, which in oxides usually puts it 0.2 to 0.7 eV under the highest, and with nitrogen can put it further. Its conduction edge passes over up to as many empty levels that are spread over fewer than ten atoms.", "run_times": ["r²SCAN and HSE06 on the channel's crystal (4 atoms): 11 s on 16 vCPUs (Intel Xeon).", "melt, quench and vibrations of the glass with PET-MAD, 6 runs (102 atoms): 1,055 to 2,287 s each on 4 vCPUs (AMD EPYC, Intel Xeon).", "r²SCAN relaxation of the glass in the DFT code, 6 runs (102 atoms): 179 to 364 s each on 16 vCPUs (AMD EPYC, Intel Xeon).", "levels of the glass in the DFT code, once with HSE06 and twice with dielectric-dependent PBE0, 6 runs (102 atoms): 189 to 661 s each on 16 vCPUs (AMD EPYC, Intel Xeon).", "melt and quench of the insulator on the channel with PET-MAD, 10 runs (279 atoms): 1,370 to 1,750 s each on 16 vCPUs (AMD EPYC).", "r²SCAN relaxation of the stack in the DFT code, 10 runs (369 atoms): 388 to 799 s each on 16 vCPUs (AMD EPYC, Intel Xeon)."]}